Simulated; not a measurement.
{"formula": "Ni31Si12", "space_group": "P321", "property": "the elastic constants, and the bulk, shear and Young's moduli", "method": {"name": "small strains, starting from the crystal as relaxed in r²SCAN", "program": "VASP 6.6.1", "run_in": "r²SCAN", "as_run": ["VASP strained the relaxed crystal, in r²SCAN."], "in_general": "The cell is strained slightly along each independent direction, its atoms are relaxed, and the elastic constants are read from the stresses, in the ground state's own method and magnetic order. The moduli are Hill's means for a dense polycrystal at 0 K. They say how a perfect crystal gives at first, and nothing of when it yields or breaks. Our DFT code, VASP or ABINIT gives the forces and stresses, and our own scripts fit the constants to them. Outside our DFT code they also relax the atoms, and they correct VASP's stress for its cutoff."}, "notes": ["VASP strained the relaxed crystal, in r²SCAN."], "structure": {"cell": {"a": 6.593, "c": 12.152}, "sites": [["Ni", "1a", 0, 0, 0], ["Ni", "2c", 0, 0, 0.4027], ["Ni", "2d", "1/3", "2/3", 0.0666], ["Ni", "2d", "1/3", "2/3", 0.573], ["Ni", "6g", 0.0332, 0.3577, 0.1948], ["Ni", "6g", 0.0361, 0.7019, 0.6979], ["Ni", "6g", 0.0597, 0.6923, 0.9035], ["Ni", "6g", 0.079, 0.4125, 0.4047], ["Si", "2c", 0, 0, 0.207], ["Si", "2d", "1/3", "2/3", 0.2733], ["Si", "2d", "1/3", "2/3", 0.775], ["Si", "3e", 0.3508, 0, 0], ["Si", "3f", 0.6821, 0, 0.5]], "relaxed_in": "r²SCAN", "starting_structure": "a measured one from the Crystallography Open Database"}, "values": {"bulk_modulus_in_GPa": null, "shear_modulus_in_GPa": null, "Young's_modulus_in_GPa": null}, "notes_on_the_results": {"notes": ["Stiffness: no result. A strained cell's calculation didn't finish."]}, "run_times": {"this_calculation": ["The learned potential PET-OMat, finite-difference Hessian to precondition DFT's relaxation, 3 runs (43 atoms): 17 s each on 4 vCPUs (AMD EPYC), summing to 51 s.", "VASP, r²SCAN relaxation in a fixed cell for the elastic constants, unfinished (43 atoms, 405 k-points): 5.0 h on 32 vCPUs (Intel Xeon).", "Together these used 160 vCPU-hours."]}}